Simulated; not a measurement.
{"material": "Na2HgPb", "space_group": "Cmcm (63)", "method": "Plane-wave PAW DFT in our DFT code, on a perfect, fully ordered crystal, which may really be disordered, or stable only at another pressure or temperature. The main method, r²SCAN, relaxed it at 0 K within its space group, and searched its primitive cell for a lower electronic or magnetic state. Its Fermi surface is in r²SCAN, PBEsol, LAK (the meta-GGA of Lebeda, Aschebrock and Kümmel), HSE06 and r²SCAN with spin–orbit coupling, all from that structure and any moments, with no further search. Spin–orbit coupling is left out unless it's named. The interpolated bands were cut into sheets at a row of energies, for a thermal mean at 295 K, and Chambers's formula was summed over the electrons' semiclassical orbits on them, without magnetic breakdown. Except in any section on phonons, the scattering isn't calculated. Every state is assumed to have either the same mean free path λ or the same relaxation time, whose size then cancels from the weak-field Hall coefficient. In PBEsol the sheets are the program's coarser ones, since the run with the usual ones failed. The Hall tensors for assumed scattering in PBEsol, at 295 K, and any bands' parts of them, come instead from further runs, in which our own code summed the weak-field limit of Chambers's formula over the sheets' triangles, with no orbits. Those sheets were cut at the usual accuracy.", "definitions": "The Hall tensor R is that of E = (R B) × J, and is negative for electrons. Its mean is a third of its trace. The Hall density is 1/|eR|, from that mean, and counts the carriers only for a single round pocket. ρλ is the resistivity times an equal path, and its mean is that of the mean conductivity. The Hall mobility is the size of the mean R over the mean resistivity, so in an anisotropic metal it mixes directions. It's left out where the anisotropy is extreme, or puts it above the mobility for every choice of axes. The ballistic conductance is per area of the named plane. x lies along a, y in the plane of a and b, and z at right angles to both.", "tests": "Our tests, as shares of a Hall tensor's largest component (or of 0.5e-10 m³/C, if that is more), for assumed scattering: in the main method, finer meshes and sheets moved about 4,000 metals' tensors at 0 K by a median 0.3%, about one in 100 by over 10%, and the worst by 56%. Our own sum over the triangles stands in for the orbits where the usual sheets failed, where ρλ differs over tenfold between directions, or where the tensors at 0 and 295 K lie very far apart. In PBEsol, VASP with BoltzTraP2 repeated 131 cells of up to 8 atoms within a median 2.5% for equal paths and 5% for equal times, though a tenth were over about 20% off, and the worst 73%. The finer settings moved the mean transverse magnetoresistance at 100 T nm by a median 0.3% of itself and up to 20%, where it's over 0.001%. HSE06's k-mesh is twice as coarse as the others', and neither it nor the phonons' meshes were tested.", "lab_check": "Our Hall coefficients missed their lab check, which was fixed beforehand for equal paths. In 15 nonmagnetic compounds at room temperature, two of them silicides and none an aluminide, the main method's differed from the measured ones by a median 59%, with one sign wrong, and 5 of 14 elements' signs were wrong too. For equal times the compounds' differed by 57%, with no sign wrong. With the phonons' own scattering they differed by 39%, with no sign wrong, in the 14 that gave a value. Most of the measurements are of films or were read off figures, and three doubtful ones were left out. Other studies of three of our worst misses, which we looked for only afterwards, differ from those used by up to tenfold and lie nearer to ours, so these figures may overstate our errors up to twofold.", "doubts": ["Some of these results are doubtful; see the notes after them."], "with_the_phonons'_scattering": "Its phonons weren't calculated, so its stability is unchecked too.", "Hall_coefficient_at_295_K_for_assumed_scattering_1e-10_m3_C": {"r²SCAN": {"equal_mean_free_paths": {"field along a": 13.7, "field along b": 74.6, "field along c": 68.0, "mean": 52.1}, "equal_relaxation_times": {"field along a": -10.0, "field along b": 47.9, "field along c": 34.4, "mean": 24.1}}, "PBEsol": {"equal_mean_free_paths": {"field along a": 6.34, "field along b": 47.5, "field along c": 32.2, "mean": 28.7}, "equal_relaxation_times": {"field along a": -8.07, "field along b": 24.3, "field along c": 14.1, "mean": 10.1}}, "LAK": {"equal_mean_free_paths": {"field along a": 19.7, "field along b": 110.0, "field along c": 129.0, "mean": 86.2}, "equal_relaxation_times": {"field along a": -24.8, "field along b": 80.9, "field along c": 68.1, "mean": 41.4}}, "HSE06": {"equal_mean_free_paths": {"field along a": 10.9, "field along b": 90.5, "field along c": 83.2, "mean": 61.5}, "equal_relaxation_times": {"field along a": -16.2, "field along b": 60.5, "field along c": 42.0, "mean": 28.8}}, "r²SCAN with spin–orbit coupling": {"equal_mean_free_paths": {"field along a": 21.5, "field along b": 45.3, "field along c": 124.0, "mean": 63.7}, "equal_relaxation_times": {"field along a": -2.62, "field along b": 11.8, "field along c": 86.1, "mean": 31.7}}}, "its_mean_for_equal_paths": {"sign": "All 5 methods with a value have it positive, though they share that assumption.", "range_across_methods_1e-10_m3_C": 57.5, "as_percent_of_their_mean_size": 98.0}, "from_that_mean": {"r²SCAN": {"sign": "as of holes", "Hall_density_1e22_per_cm3": 0.12, "Hall_density_per_atom": 0.0345, "Hall_mobility_for_each_nm_of_path_cm2_V_s": 9.24}, "PBEsol": {"sign": "as of holes", "Hall_density_1e22_per_cm3": 0.217, "Hall_density_per_atom": 0.0627, "Hall_mobility_for_each_nm_of_path_cm2_V_s": 7.08}, "LAK": {"sign": "as of holes", "Hall_density_1e22_per_cm3": 0.0724, "Hall_density_per_atom": 0.0209, "Hall_mobility_for_each_nm_of_path_cm2_V_s": 9.45}, "HSE06": {"sign": "as of holes", "Hall_density_1e22_per_cm3": 0.101, "Hall_density_per_atom": 0.0292, "Hall_mobility_for_each_nm_of_path_cm2_V_s": 10.3}, "r²SCAN with spin–orbit coupling": {"sign": "as of holes", "Hall_density_1e22_per_cm3": 0.098, "Hall_density_per_atom": 0.0283, "Hall_mobility_for_each_nm_of_path_cm2_V_s": 7.39}}, "by_band_in_r²SCAN_for_equal_paths": {"about": "The bands near the Fermi level, upwards in energy, but for those with next to no part. Two that a screw axis sticks together on a face of the zone count as one.", "bands": [{"percent_of_the_conductivity": 67.2, "part_of_the_mean_Hall_coefficient_1e-10_m3_C": 74.9}, {"percent_of_the_conductivity": 32.8, "part_of_the_mean_Hall_coefficient_1e-10_m3_C": -22.8}]}, "magnetoresistance": {"about": "The rise of the resistivity in a field, in % and to no finer than 0.001, for equal paths. It depends only on the field times the path. A mean is over fields and currents along x, y and z. These values have no lab check.", "transverse_mean": {"r²SCAN": {"100 T nm": 6.4, "1000 T nm": 160.0}, "PBEsol": {"100 T nm": 5.8, "1000 T nm": 140.0}, "LAK": {"100 T nm": 6.3, "1000 T nm": 180.0}, "HSE06": {"100 T nm": 6.8, "1000 T nm": 170.0}, "r²SCAN with spin–orbit coupling": {"100 T nm": 5.2, "1000 T nm": 180.0}}, "longitudinal_mean": {"r²SCAN": {"100 T nm": 2.5, "1000 T nm": 32.0}, "PBEsol": {"100 T nm": 2.3, "1000 T nm": 31.0}, "LAK": {"100 T nm": 2.5, "1000 T nm": 34.0}, "HSE06": {"100 T nm": 2.8, "1000 T nm": 35.0}, "r²SCAN with spin–orbit coupling": {"100 T nm": 2.2, "1000 T nm": 42.0}}, "in_r²SCAN_at_100_T_nm": {"field along x": {"current along x": 3.4, "current along y": 9.5, "current along z": 5.7}, "field along y": {"current along x": 9.1, "current along y": 2.3, "current along z": 4.6}, "field along z": {"current along x": 6.3, "current along y": 3.3, "current along z": 1.8}}}, "Fermi_surface": {"r²SCAN": {"rho_lambda_1e-16_ohm_m2": {"along a": 176.0, "along b": 43.6, "along c": 40.7, "mean": 56.4}, "mean_speed_1e5_m_s": 5.26, "ballistic_conductance_1e15_S_m2": {"(001)": 0.167, "(100)": 0.0571, "(010)": 0.153, "(110)": 0.13, "(101)": 0.147, "(011)": 0.154, "(111)": 0.141}}, "PBEsol": {"rho_lambda_1e-16_ohm_m2": {"along a": 134.0, "along b": 29.8, "along c": 30.2, "mean": 40.5}, "mean_speed_1e5_m_s": 5.76, "ballistic_conductance_1e15_S_m2": {"(001)": 0.228, "(100)": 0.0779, "(010)": 0.222, "(110)": 0.186, "(101)": 0.201, "(011)": 0.212, "(111)": 0.195}}, "LAK": {"rho_lambda_1e-16_ohm_m2": {"along a": 171.0, "along b": 96.2, "along c": 60.1, "mean": 91.2}, "mean_speed_1e5_m_s": 4.8, "ballistic_conductance_1e15_S_m2": {"(001)": 0.107, "(100)": 0.0495, "(010)": 0.0744, "(110)": 0.0714, "(101)": 0.0969, "(011)": 0.0956, "(111)": 0.0899}}, "HSE06": {"rho_lambda_1e-16_ohm_m2": {"along a": 176.0, "along b": 45.8, "along c": 44.1, "mean": 59.8}, "mean_speed_1e5_m_s": 5.6, "ballistic_conductance_1e15_S_m2": {"(001)": 0.156, "(100)": 0.0567, "(010)": 0.145, "(110)": 0.124, "(101)": 0.137, "(011)": 0.144, "(111)": 0.133}}, "r²SCAN with spin–orbit coupling": {"rho_lambda_1e-16_ohm_m2": {"along a": 312.0, "along b": 65.6, "along c": 61.1, "mean": 86.2}, "mean_speed_1e5_m_s": 4.24, "ballistic_conductance_1e15_S_m2": {"(001)": 0.111, "(100)": 0.0373, "(010)": 0.104, "(110)": 0.0852, "(101)": 0.0964, "(011)": 0.102, "(111)": 0.0932}}}, "at_0_K": {"Hall_coefficient_1e-10_m3_C": {"r²SCAN": {"equal_mean_free_paths": {"field along a": 14.2, "field along b": 76.8, "field along c": 68.0, "mean": 53.0}, "equal_relaxation_times": {"field along a": -11.3, "field along b": 54.8, "field along c": 42.4, "mean": 28.7}}, "PBEsol": {"equal_mean_free_paths": {"field along a": 5.05, "field along b": 49.2, "field along c": 28.1, "mean": 27.5}, "equal_relaxation_times": {"field along a": -8.02, "field along b": 28.4, "field along c": 16.2, "mean": 12.2}}, "LAK": {"equal_mean_free_paths": {"field along a": 32.8, "field along b": 118.0, "field along c": 188.0, "mean": 113.0}, "equal_relaxation_times": {"field along a": -30.4, "field along b": 86.9, "field along c": 96.2, "mean": 50.9}}, "HSE06": {"equal_mean_free_paths": {"field along a": 11.0, "field along b": 92.0, "field along c": 86.3, "mean": 63.1}, "equal_relaxation_times": {"field along a": -18.3, "field along b": 68.5, "field along c": 51.6, "mean": 33.9}}, "r²SCAN with spin–orbit coupling": {"equal_mean_free_paths": {"field along a": 31.3, "field along b": 82.7, "field along c": 174.0, "mean": 95.8}, "equal_relaxation_times": {"field along a": 1.56, "field along b": 13.9, "field along c": 124.0, "mean": 46.4}}}, "largest_change_of_a_component_with_finer_meshes_and_sheets_in_r²SCAN": {"equal_mean_free_paths": {"1e-10_m3_C": 0.52, "percent_of_the_largest_component": 0.7}, "equal_relaxation_times": {"1e-10_m3_C": 0.41, "percent_of_the_largest_component": 0.7}}}, "copper_calculated_likewise": {"Hall_coefficient_at_295_K_1e-10_m3_C": {"with_the_phonons'_scattering": {"r²SCAN": -0.399, "PBEsol": -0.389, "RPBE": -0.477}, "equal_mean_free_paths": {"r²SCAN": -0.357, "PBEsol": -0.358, "LAK": -0.35, "HSE06": -0.375}, "equal_relaxation_times": {"r²SCAN": -0.452, "PBEsol": -0.453, "LAK": -0.444, "HSE06": -0.472}}, "transverse_magnetoresistance_at_100_T_nm_percent": {"r²SCAN": 0.027, "PBEsol": 0.027, "LAK": 0.027, "HSE06": 0.028}}, "structure_in_r²SCAN": {"conventional_cell": {"lengths_A": [9.6446, 7.896, 6.0551], "angles_deg": [90.0, 90.0, 90.0]}, "primitive_vectors_A": [[4.8223, -3.948, 0.0], [4.8223, 3.948, 0.0], [0.0, 0.0, 6.0551]], "fractional_sites": [["Na", 0.8475, 0.5194, 0.25], ["Na", 0.1525, 0.4806, 0.75], ["Na", 0.4806, 0.1525, 0.25], ["Na", 0.5194, 0.8475, 0.75], ["Hg", 0.0, 0.0, 0.0], ["Hg", 0.0, 0.0, 0.5], ["Pb", 0.3178, 0.6822, 0.25], ["Pb", 0.6822, 0.3178, 0.75]]}, "notes_on_the_results": {"doubts": ["For a field along at least one axis, the Hall coefficient's sign depends on the scattering.", "In r²SCAN its ρλ differs 4.3-fold between directions, so a polycrystal's Hall coefficient can lie far from this mean."]}, "run_times": ["r²SCAN relaxation of the crystal, with a search for lower electronic states, in our DFT code (8 atoms): 149 s on 32 vCPUs (Intel Xeon).", "r²SCAN Fermi sheets at 295 K, with their orbits in a magnetic field, in our DFT code (8 atoms): 170 s on 16 vCPUs (AMD EPYC).", "r²SCAN Fermi sheets at 0 K, with their orbits in a magnetic field, in our DFT code, 2 runs (8 atoms): 26 to 89 s each on 16 vCPUs (AMD EPYC, Intel Xeon).", "PBEsol Fermi sheets at 295 K, with their orbits in a magnetic field, in our DFT code, in which at least one calculation stopped for want of memory: 53 s on 16 vCPUs (Intel Xeon).", "PBEsol Fermi sheets at 295 K, with their orbits in a magnetic field, in our DFT code (8 atoms): 28 s on 16 vCPUs (AMD EPYC).", "PBEsol Fermi sheets at 0 K, with their orbits in a magnetic field, in our DFT code (8 atoms): 29 s on 16 vCPUs (Intel Xeon).", "LAK Fermi sheets at 295 K, with their orbits in a magnetic field, in our DFT code (8 atoms): 93 s on 16 vCPUs (Intel Xeon).", "LAK Fermi sheets at 0 K, with their orbits in a magnetic field, in our DFT code (8 atoms): 63 s on 16 vCPUs (Intel Xeon).", "HSE06 Fermi sheets at 295 K, with their orbits in a magnetic field, in our DFT code (8 atoms): 340 s on 16 vCPUs (Intel Xeon).", "HSE06 Fermi sheets at 0 K, with their orbits in a magnetic field, in our DFT code (8 atoms): 69 s on 16 vCPUs (AMD EPYC).", "r²SCAN with spin–orbit coupling Fermi sheets at 295 K, with their orbits in a magnetic field, in our DFT code (8 atoms): 278 s on 16 vCPUs (Intel Xeon).", "r²SCAN with spin–orbit coupling Fermi sheets at 0 K, with their orbits in a magnetic field, in our DFT code (8 atoms): 97 s on 16 vCPUs (Intel Xeon).", "PBEsol Fermi sheets at 295 K, for the sum over their triangles, in our DFT code (8 atoms): 190 s on 16 vCPUs (Intel Xeon)."]}